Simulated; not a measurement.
{"fragment": "CH3C(CH2)OH", "formula": "C3H6O", "face": "Ru(0001)", "about": "Part of a network of reactions for the thermal atomic layer deposition of Ru on itself. The slab was cut from the crystal at rev-vdW-DF2's lattice (a = 2.711, c = 4.276 Å), and is 6.4 Å thick, with its lowest 50% of atoms held. In rev-vdW-DF2's tests of this slab with Cl, CO and an adatom, a finer k-mesh than the energies' moved an energy of adsorption by up to 0.01 eV (0.5%), a wider cell (where the site was the same) by 0.01 eV (0.6%), and more held layers by 0.07 eV (3.3%), where the percentages are of those energies' mean size.", "method": "Plane-wave PAW DFT. rev-vdW-DF2 made the structures and vibrations, from starts that learned potentials proposed, and r²SCAN+rVV10, optB88-vdW and RPBE are single points on those structures. optB88-vdW is close kin to rev-vdW-DF2, so their agreement shows little, and RPBE has no dispersion, so it binds large fragments too weakly. A star marks what is adsorbed. Each fragment is alone in its cell on a clean face, where a film that grows is crowded and rough. Energies are electronic, with no zero-point energy unless they say so. The slab is Ru64, with its lowest 32 atoms held, in a cell of 1.02 nm² by 25 Å, with a dipole correction. Its k-mesh is 2×2 shifted for structures and 3×3 shifted for energies, which are extrapolated from a Gaussian smearing of 0.2 eV. Each energy had a search for lower electronic states. rev-vdW-DF2's also tested for a magnet, and the other methods have spin only where it found one. Free molecules and solids were relaxed in rev-vdW-DF2 too, in cells and meshes of their own, and each method has one cutoff for them and the slab. Atoms count as bonded within 1.22 times the sum of their covalent radii plus 0.1 Å, and hollows of different stacking aren't told apart. Wavenumbers are with the slab held still, so by the reduced mass the stretch of a bond to one of its atoms is too low, by up to about half where that atom is much the lighter.", "search": "The learned potential PET-MAD relaxed 56 starts, which were made by docking it at random sites. It then tried 32 changes to the lowest. Another learned potential relaxed 96 more starts. DFT relaxed 5 of the proposed structures.", "known_errors": ["Against 9 binding energies of H, O and small molecules on Ru, Rh and Ir, derived from measurements, the mean absolute error was 0.33 eV (29% of the mean size) in rev-vdW-DF2, 0.49 (43%) in r²SCAN+rVV10, 0.33 (29%) in optB88-vdW and 0.29 (25%) in RPBE. In rev-vdW-DF2, all of them were too strong. RPBE's error is mostly that of NH₃ and two alkanes, which it binds too weakly or not at all. In rev-vdW-DF2, 7 differences between them of over 0.2 eV (0.61 on average) were 25% off, and 100% had the right sign. So rev-vdW-DF2 missed our pass mark (0.2 eV and 25%, with differences under 50% off and 85% right in sign). Trends between faces are barely tested. No measured case had a halogen, a precursor or a large ligand, or was on Mo or a compound.", "A random 75 early fragments were searched again, about three times as hard and from another seed. In rev-vdW-DF2 that found a state over 0.1 eV lower (3% of a mean formation energy) in 6 of them, by at most 0.8 eV. The larger ones among them had had about 50 to 65 starts on PET-MAD, where later ones have 112."], "adsorption_energy_eV": {"reaction": "CH3C(CH2)OH(g) → CH3C(CH2)OH*", "rev-vdW-DF2": -1.56, "r²SCAN+rVV10": -1.87, "optB88-vdW": -1.45, "RPBE": -0.27, "range": "1.60 eV, 124% of their mean size (0.42 eV without RPBE)", "signs": "agree"}, "formation_energy_eV": {"reaction": "3 CH4(g) + H2O(g) → CH3C(CH2)OH* + 4 H2(g)", "rev-vdW-DF2": 1.79, "r²SCAN+rVV10": 1.85, "optB88-vdW": 1.86, "RPBE": 3.45, "range": "1.66 eV, 74% of their mean size (0.07 eV without RPBE)", "signs": "agree"}, "desorption": {"about": "Whole, by detailed balance with an ideal gas, assuming that every collision sticks with no barrier, on 15 sites a nm². It may react sooner. The adsorbate's atoms vibrate harmonically on a rigid slab, with imaginary modes and those under 50 cm⁻¹ raised to that, which understates the entropy of what is loosely bound.", "°C": [200, 300, 400], "rev-vdW-DF2_zero_point_change_on_adsorbing_eV": -0.03, "free_energy_of_adsorption_at_10_Pa_eV": {"rev-vdW-DF2": [-0.23, 0.05, 0.33], "r²SCAN+rVV10": [-0.54, -0.26, 0.02], "optB88-vdW": [-0.12, 0.16, 0.44]}, "log10_rate_constant_per_s": {"rev-vdW-DF2": [1.6, 4.4, 6.4], "r²SCAN+rVV10": [-1.7, 1.7, 4.1], "optB88-vdW": [2.8, 5.4, 7.2], "range": [4.5, 3.7, 3.1]}, "unbound_at_this_structure_or_too_weakly_bound_for_a_rate_in": ["RPBE"]}, "in_rev-vdW-DF2": {"bonded": "C to 2 Ru; H to 1 Ru; C to 1 Ru; O to 1 Ru", "bonds_to_the_slab_Å": {"C1–Ru(s)": [2.2, 2.32], "H2–Ru(s)": [1.97], "C4–Ru(s)": [2.13], "O9–Ru(s)": [2.29]}, "own_bonds_Å": {"C1–H2": 1.15, "C1–C4": 1.46, "C4–C5": 1.5, "C4–O9": 1.45}, "bader_charge_e": -0.27, "bader_charges_e": {"C1": -0.26, "C4": 0.3, "C5": 0.03, "O9": -1.03}, "work_function_eV": {"clean": 5.3, "with_it": 4.43}, "d_band_centre_of_the_bonded_atoms_when_clean_eV": -1.46, "largest_move_of_a_slab_atom_Å": 0.12, "wavenumbers_cm-1": "85 112 152 214 239 272 352 407 465 503 536 694 730 914 956 1005 1077 1098 1124 1276 1350 1364 1421 1428 2402 2904 2938 2978 3023 3487", "poses_and_their_eV_above_it_on_the_structures_mesh": [["C to 2 Ru; H to 1 Ru; C to 1 Ru; O to 1 Ru", 0.0], ["C to 3 Ru; H to 1 Ru; C to 1 Ru", 0.17], ["C to 1 Ru (×2); O to 1 Ru", 0.19]], "structure_Å": "C1 0.00 0.00 1.81; H2 -0.20 1.13 1.95; H3 -0.79 -0.57 2.33; C4 1.37 -0.35 2.14; C5 1.71 -1.35 3.22; H6 1.04 -2.21 3.14; H7 2.74 -1.72 3.11; H8 1.60 -0.89 4.21; O9 2.19 0.84 2.22; H10 3.12 0.57 2.41; Ru(s) 1.05 -0.95 0.12; Ru(s) -0.34 1.42 0.01; Ru(s) 2.42 1.40 0.01"}, "run_times": ["a search for a fragment's poses with the learned potential PET-MAD (74 atoms): 166 s on 16 vCPUs (AMD EPYC).", "relaxations with a learned potential, and not DFT (74 atoms): 15 s on one shared H100.", "rev-vdW-DF2 relaxation of a slab, 6 runs (64 to 74 atoms): 29 to 97 s each on 16 vCPUs (AMD EPYC).", "rev-vdW-DF2 single point on a slab, with a search for lower electronic states, 3 runs (64 to 74 atoms): 18 to 319 s each on 16 vCPUs (AMD EPYC).", "r²SCAN+rVV10 single point on a slab, with a search for lower electronic states, 2 runs (64 to 74 atoms): 115 to 183 s each on 16 vCPUs (AMD EPYC).", "optB88-vdW single point on a slab, with a search for lower electronic states, 2 runs (64 to 74 atoms): 35 to 64 s each on 16 vCPUs (AMD EPYC).", "RPBE single point on a slab, with a search for lower electronic states, 2 runs (64 to 74 atoms): 31 to 37 s each on 16 vCPUs (AMD EPYC).", "rev-vdW-DF2 force constants of an adsorbate by finite differences in the DFT code, 2 runs (74 atoms): 349 to 414 s each on 16 vCPUs (AMD EPYC)."]}